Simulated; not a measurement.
{"step": "CHNH* → CNH* + H*", "face": "D0₂₃-ZrAl₃(110)", "about": "Part of a network of reactions for the thermal atomic layer deposition of ZrAl3 on itself. The slab was cut from the crystal at rev-vdW-DF2's lattice (a = 4.007, c = 17.296 Å), and is 8.6 Å thick, with its lowest 57% of atoms held and Al outermost. In rev-vdW-DF2 it had the lowest surface energy of 26 endings of 5 low-index faces that aren't polar, each in its smallest cell, at chemical potentials midway between those of the film's equilibria with its two neighbouring solids. In rev-vdW-DF2's tests of this slab with Cl, CO and an adatom, a finer k-mesh than the energies' moved an energy of adsorption by up to 0.03 eV (1.9%), a wider cell (where the site was the same) by 0.01 eV (0.7%), and more held layers by 0.05 eV (3.6%), where the percentages are of those energies' mean size. The film is taken to be this form of the crystal, though it may grow in another, or be amorphous.", "method": "Plane-wave PAW DFT in our DFT code. rev-vdW-DF2 made the structures and vibrations, from starts that learned potentials proposed, and r²SCAN+rVV10, optB88-vdW and RPBE are single points on those structures. optB88-vdW is close kin to rev-vdW-DF2, so their agreement shows little, and RPBE has no dispersion, so it binds large fragments too weakly. A star marks what is adsorbed. Each fragment is alone in its cell on a clean face, where a film that grows is crowded and rough. Energies are electronic, with no zero-point energy unless they say so. The slab is Al66Zr18, with its lowest 48 atoms held, in a cell of 1.47 nm² by 25 Å, with a dipole correction. Its k-mesh is 2×2 shifted for structures and 3×3 shifted for energies, which are extrapolated from a Gaussian smearing of 0.2 eV. Each energy had a search for lower electronic states. rev-vdW-DF2's also tested for a magnet, and the other methods have spin only where it found one. Wavenumbers are with the slab held still, so by the reduced mass the stretch of a bond to one of its atoms is too low, by up to about half where that atom is much the lighter. Reactants and products are each at their lowest found, and apart, from runs that aren't among those timed here. Atoms count as bonded within 1.22 times the sum of their covalent radii plus 0.1 Å, and hollows of different stacking aren't told apart.", "search": "The learned potential PET-MAD began 18 scans and 40 guesses with the bonds half made, and refined the lowest, which it also tried at 24 other places. Another learned potential climbed from 32 copies of the lowest tops. DFT tried 2 of the lowest paths, and a lower one may exist. Moves between sites and conformers are taken to be faster than the step. One calculator jumped between all these structures, which is the likely cause of any warning on its trajectory's energy.", "known_errors": ["Against 15 barriers of small molecules on Ru, Rh, Ir and NiAl, derived from measurements (three are those of functionals that match molecular beams, one of them RPBE), the mean absolute error was 0.41 eV (46% of the mean size) in rev-vdW-DF2, 0.50 (55%) in r²SCAN+rVV10, 0.35 (39%) in optB88-vdW and 0.16 (18%) in RPBE. On average rev-vdW-DF2 put the 7 from the gas 0.56 eV (77%) too low, the 5 splittings on the surface 0.29 eV (31%) too low and the 3 recombinations 0.28 eV (22%) too high. In rev-vdW-DF2, 29 differences between them of over 0.2 eV (0.87 on average) were 58% off, and 86% had the right sign. So rev-vdW-DF2 missed our pass mark (0.2 eV and 25%, with differences under 50% off and 85% right in sign). RPBE met it. Trends between faces are barely tested. No measured case had a halogen, a precursor or a large ligand, or was on Mo or a silicide.", "A random 162 steps were searched again on PET-MAD alone, about three times as hard and from another seed. In rev-vdW-DF2 its top was over 0.1 eV lower (about 14% of a typical barrier) in 24, and that much higher in 11. Only 10 of the lower ones were converged saddles that lead to the products, and those were at most 0.5 eV lower.", "As a test of the program alone, VASP made r²SCAN+rVV10 single points on the same structures for 1099 steps of smaller fragments without spin. Its barriers differed from our DFT code's by a mean 0.004 eV (0.6% of their mean size), and by at most 0.03."], "outcome": "The top is a saddle that was converged on DFT's forces, with a negative curvature along its mode. DFT relaxations from its two sides gave the structures before and after it. Those could stop at 0.05 eV/Å, so either may be a shelf and no true minimum.", "top_above_the_reactants_eV": {"rev-vdW-DF2": 1.44, "r²SCAN+rVV10": 1.5, "optB88-vdW": 1.44, "RPBE": 1.4, "range": "0.10 eV, 7% of their mean size (0.06 eV without RPBE)"}, "reaction_energy_eV": {"rev-vdW-DF2": 0.75, "r²SCAN+rVV10": 0.83, "optB88-vdW": 0.74, "RPBE": 0.89, "range": "0.15 eV, 19% of their mean size (0.09 eV without RPBE)", "signs": "agree"}, "rates": {"about": "By transition-state theory, at kT/h over the highest in free energy of the top and the two sides, with no tunnelling, diffusion or count of equivalent paths. Where two fragments meet, a constant is per site, and is to be multiplied by both coverages. The adsorbate's atoms vibrate harmonically on a rigid slab, with imaginary modes and those under 50 cm⁻¹ raised to that, which understates the entropy of what is loosely bound.", "°C": [200, 300, 400], "forward": {"rev-vdW-DF2_zero_point_change_to_the_top_eV": -0.19, "rev-vdW-DF2_prefactor_over_the_top_at_300_°C_per_s": "1.5e+13", "log10_rate_constant_per_s": {"rev-vdW-DF2": [-0.2, 2.2, 3.9], "r²SCAN+rVV10": [-0.9, 1.6, 3.4], "optB88-vdW": [-0.2, 2.2, 3.9], "RPBE": [0.2, 2.5, 4.2], "range": [1.1, 0.9, 0.8], "range_without_RPBE": [0.7, 0.6, 0.5]}}, "backward": {"rev-vdW-DF2_zero_point_change_to_the_top_eV": -0.05, "rev-vdW-DF2_prefactor_over_the_top_at_300_°C_per_s": "1.4e+13", "log10_rate_constant_per_s": {"rev-vdW-DF2": [6.3, 7.6, 8.4], "r²SCAN+rVV10": [6.5, 7.7, 8.6], "optB88-vdW": [6.2, 7.4, 8.3], "RPBE": [8.2, 9.1, 9.8], "range": [2.0, 1.7, 1.5], "range_without_RPBE": [0.3, 0.3, 0.3]}}}, "in_rev-vdW-DF2": {"apart": {"CHNH*": "C to 1 Al and 1 Zr; N to 1 Al and 1 Zr", "CNH*": "C to 2 Al and 1 Zr; N to 1 Al and 1 Zr", "H*": "H to 2 Al"}, "along_the_path": {"before": {"eV_against_the_top_on_the_structures_mesh": -0.34, "parting_C1–H2_Å": 1.17, "bonded": "C to 2 Al and 1 Zr; H to 1 Zr; N to 1 Al"}, "top": {"eV_against_the_top_on_the_structures_mesh": 0.0, "parting_C1–H2_Å": 1.69, "bonded": "C to 2 Al and 1 Zr; H to 1 Zr; N to 1 Al"}, "after": {"eV_against_the_top_on_the_structures_mesh": -0.14, "parting_C1–H2_Å": 2.45, "bonded": "C to 2 Al and 1 Zr; H to 2 Al and 1 Zr; N to 1 Al"}}, "at_the_top": {"bonds_to_the_slab_Å": {"C1–Al(s)": [1.97, 2.16], "C1–Zr(s)": [2.32], "H2–Zr(s)": [1.97], "N3–Al(s)": [1.9]}, "own_bonds_Å": {"C1–N3": 1.35, "N3–H4": 1.03}, "bader_charge_e": -2.1, "bader_charges_e": {"C1": -0.7, "H2": -0.42, "N3": -1.34, "H4": 0.35}, "work_function_eV": {"clean": 4.21, "with_it": 4.15}, "d_band_centre_of_the_bonded_atoms_when_clean_eV": 1.24, "largest_move_of_a_slab_atom_Å": 0.4, "wavenumbers_cm-1": "800i 196 303 387 440 477 541 687 1163 1256 1381 3311", "structure_Å": "C1 0.00 0.00 0.54; H2 -1.38 0.98 0.53; N3 0.92 0.39 1.46; H4 1.12 -0.27 2.22; Zr(s) -0.84 1.01 -1.37; Al(s) 1.90 0.78 -0.12; Al(s) -0.50 -1.76 -0.17"}}, "run_times": ["a search for a fragment's poses with the learned potential PET-MAD (88 atoms): 241 s on 16 vCPUs (Intel Xeon).", "a search for a step's saddles with the learned potential PET-MAD (88 atoms): 2,226 s on 16 vCPUs (Intel Xeon).", "rev-vdW-DF2 search for a saddle and its ends in our DFT code, with the learned potential PET-MAD choosing the steps (88 atoms): 404 s on 16 vCPUs (AMD EPYC).", "rev-vdW-DF2 relaxation of a slab in our DFT code (84 atoms): 34 s on 16 vCPUs (Intel Xeon).", "rev-vdW-DF2 single point on a slab in our DFT code, with a search for lower electronic states, 3 runs (84 to 88 atoms): 63 to 291 s each on 16 vCPUs (AMD EPYC, Intel Xeon).", "r²SCAN+rVV10 single point on a slab in our DFT code, with a search for lower electronic states, 2 runs (84 to 88 atoms): 99 to 212 s each on 16 vCPUs (AMD EPYC).", "optB88-vdW single point on a slab in our DFT code, with a search for lower electronic states, 2 runs (84 to 88 atoms): 52 to 56 s each on 16 vCPUs (AMD EPYC).", "RPBE single point on a slab in our DFT code, with a search for lower electronic states, 2 runs (84 to 88 atoms): 31 to 43 s each on 16 vCPUs (AMD EPYC).", "searches for saddles and their ends with a learned potential, and not DFT (88 atoms): 15 s on one shared H100.", "rev-vdW-DF2 force constants of an adsorbate by finite differences in our DFT code (88 atoms): 366 s on 16 vCPUs (Intel Xeon)."]}